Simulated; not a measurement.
{"formula": "Rb2ZnCl4", "space_group": "Pnma", "property": "infrared spectrum", "method": {"name": "r²SCAN+rVV10, from the harmonic vibrations at Γ and the Born charges, with the response to a field in r²SCAN", "program": "dft", "known_error": "In our tests of r²SCAN on 200 measured infrared and Raman lines of 41 crystals, half of the frequencies were within 1.6% and nine in ten within 7%, soft ones worst, but no intensity was compared with a measurement."}, "notes": ["By symmetry, the optical modes are 13Ag + 8B1g + 13B2g + 8B3g, seen in Raman spectra alone; 12B1u + 7B2u + 12B3u, seen in infrared spectra alone; and 8Au, seen in neither.", "Only a few kinds of bond are examined in naming a mode's motion, so it may also stretch others.", "The lines are at their harmonic, transverse frequencies. Stability away from Γ wasn't calculated. Intensities are areas, averaged over directions and for a mole of the formula as it's written. A relative one has the largest as 100, and is null where symmetry forbids the line. Brackets give the direction of the field that is absorbed. Only the main shares of the kinetic energy are given.", "The remaining notes are on the crystal's structure and ground state.", "The gap of a halide in r²SCAN+rVV10 is typically 25 to 35% too narrow, by our tests."], "caution": "Some of these results are doubtful; see the notes after them.", "values": {"infrared_active_lines": 31, "strongest_line_cm-1": 297, "its_intensity_km_per_mol": 118, "total_intensity_km_per_mol": 657, "highest_polar_longitudinal_frequency_cm-1": 328, "lines": [{"frequency_cm-1": 9, "symmetry": "B3g", "relative_intensity": null, "raman_active": true, "kinetic_energy": "Cl 96%", "motion": "turns ZnCl₄ groups"}, {"frequency_cm-1": 20, "symmetry": "Au", "relative_intensity": null, "raman_active": false, "kinetic_energy": "Cl 66%, Rb 30%"}, {"frequency_cm-1": 25, "symmetry": "B1g", "relative_intensity": null, "raman_active": true, "kinetic_energy": "Cl 77%"}, {"frequency_cm-1": 25, "symmetry": "B2u (∥ b)", "relative_intensity": 11, "raman_active": false, "kinetic_energy": "Cl 89%", "motion": "turns ZnCl₄ groups"}, {"frequency_cm-1": 27, "symmetry": "Au", "relative_intensity": null, "raman_active": false, "kinetic_energy": "Rb 47%, Cl 42%"}, {"frequency_cm-1": 28, "symmetry": "B1u (∥ c)", "relative_intensity": 3, "raman_active": false, "kinetic_energy": "Rb 47%, Cl 36%, Zn 17%"}, {"frequency_cm-1": 30, "symmetry": "Ag", "relative_intensity": null, "raman_active": true, "kinetic_energy": "Rb 57%, Cl 35%"}, {"frequency_cm-1": 31, "symmetry": "B3u (∥ a)", "relative_intensity": 1, "raman_active": false, "kinetic_energy": "Rb 88%"}, {"frequency_cm-1": 35, "symmetry": "B2g", "relative_intensity": null, "raman_active": true, "kinetic_energy": "Rb 76%, Cl 19%"}, {"frequency_cm-1": 36, "symmetry": "B3g", "relative_intensity": null, "raman_active": true, "kinetic_energy": "Rb 57%, Cl 42%"}, {"frequency_cm-1": 37, "symmetry": "B1g", "relative_intensity": null, "raman_active": true, "kinetic_energy": "Rb 76%, Cl 18%"}, {"frequency_cm-1": 41, "symmetry": "Ag", "relative_intensity": null, "raman_active": true, "kinetic_energy": "Rb 76%, Cl 22%"}, {"frequency_cm-1": 42, "symmetry": "B1u (∥ c)", "relative_intensity": 11, "raman_active": false, "kinetic_energy": "Rb 77%, Cl 16%"}, {"frequency_cm-1": 50, "symmetry": "B3g", "relative_intensity": null, "raman_active": true, "kinetic_energy": "Rb 61%, Cl 23%, Zn 16%"}, {"frequency_cm-1": 50, "symmetry": "B2u (∥ b)", "relative_intensity": 24, "raman_active": false, "kinetic_energy": "Cl 69%, Rb 27%"}, {"frequency_cm-1": 51, "symmetry": "Au", "relative_intensity": null, "raman_active": false, "kinetic_energy": "Rb 65%, Cl 33%"}, {"frequency_cm-1": 52, "symmetry": "B2g", "relative_intensity": null, "raman_active": true, "kinetic_energy": "Rb 67%, Cl 21%"}, {"frequency_cm-1": 53, "symmetry": "Ag", "relative_intensity": null, "raman_active": true, "kinetic_energy": "Cl 48%, Zn 27%, Rb 25%", "motion": "shifts ZnCl₄ groups"}, {"frequency_cm-1": 54, "symmetry": "B2u (∥ b)", "relative_intensity": 1, "raman_active": false, "kinetic_energy": "Rb 86%"}, {"frequency_cm-1": 58, "symmetry": "B1g", "relative_intensity": null, "raman_active": true, "kinetic_energy": "Rb 67%, Cl 28%"}, {"frequency_cm-1": 58, "symmetry": "B3g", "relative_intensity": null, "raman_active": true, "kinetic_energy": "Rb 43%, Cl 39%, Zn 18%", "motion": "shifts ZnCl₄ groups"}, {"frequency_cm-1": 60, "symmetry": "B2g", "relative_intensity": null, "raman_active": true, "kinetic_energy": "Zn 35%, Cl 33%, Rb 32%", "motion": "shifts ZnCl₄ groups"}, {"frequency_cm-1": 62, "symmetry": "B3u (∥ a)", "relative_intensity": 0, "raman_active": false, "kinetic_energy": "Rb 58%, Cl 37%"}, {"frequency_cm-1": 62, "symmetry": "Au", "relative_intensity": null, "raman_active": false, "kinetic_energy": "Cl 65%, Rb 35%", "motion": "turns ZnCl₄ groups"}, {"frequency_cm-1": 66, "symmetry": "Ag", "relative_intensity": null, "raman_active": true, "kinetic_energy": "Rb 70%, Cl 21%"}, {"frequency_cm-1": 67, "symmetry": "B1g", "relative_intensity": null, "raman_active": true, "kinetic_energy": "Cl 71%, Rb 19%"}, {"frequency_cm-1": 72, "symmetry": "B3u (∥ a)", "relative_intensity": 4, "raman_active": false, "kinetic_energy": "Rb 50%, Cl 29%, Zn 22%"}, {"frequency_cm-1": 73, "symmetry": "Au", "relative_intensity": null, "raman_active": false, "kinetic_energy": "Cl 70%, Rb 17%"}, {"frequency_cm-1": 73, "symmetry": "B2g", "relative_intensity": null, "raman_active": true, "kinetic_energy": "Cl 50%, Rb 44%"}, {"frequency_cm-1": 74, "symmetry": "Ag", "relative_intensity": null, "raman_active": true, "kinetic_energy": "Rb 60%, Cl 30%"}, {"frequency_cm-1": 75, "symmetry": "B3g", "relative_intensity": null, "raman_active": true, "kinetic_energy": "Cl 68%, Rb 30%"}, {"frequency_cm-1": 78, "symmetry": "B2u (∥ b)", "relative_intensity": 16, "raman_active": false, "kinetic_energy": "Cl 66%, Rb 26%"}, {"frequency_cm-1": 79, "symmetry": "B1u (∥ c)", "relative_intensity": 10, "raman_active": false, "kinetic_energy": "Cl 67%, Rb 30%", "motion": "turns ZnCl₄ groups"}, {"frequency_cm-1": 80, "symmetry": "B1g", "relative_intensity": null, "raman_active": true, "kinetic_energy": "Cl 77%, Rb 21%"}, {"frequency_cm-1": 82, "symmetry": "B3u (∥ a)", "relative_intensity": 3, "raman_active": false, "kinetic_energy": "Rb 43%, Cl 31%, Zn 26%"}, {"frequency_cm-1": 86, "symmetry": "B2g", "relative_intensity": null, "raman_active": true, "kinetic_energy": "Rb 57%, Cl 35%"}, {"frequency_cm-1": 89, "symmetry": "B1u (∥ c)", "relative_intensity": 6, "raman_active": false, "kinetic_energy": "Rb 78%, Cl 20%"}, {"frequency_cm-1": 90, "symmetry": "Ag", "relative_intensity": null, "raman_active": true, "kinetic_energy": "Cl 57%, Rb 29%"}, {"frequency_cm-1": 91, "symmetry": "B3u (∥ a)", "relative_intensity": 8, "raman_active": false, "kinetic_energy": "Cl 58%, Rb 41%"}, {"frequency_cm-1": 94, "symmetry": "B2g", "relative_intensity": null, "raman_active": true, "kinetic_energy": "Rb 48%, Cl 31%, Zn 21%"}, {"frequency_cm-1": 95, "symmetry": "B1u (∥ c)", "relative_intensity": 4, "raman_active": false, "kinetic_energy": "Rb 40%, Cl 35%, Zn 24%"}, {"frequency_cm-1": 102, "symmetry": "Ag", "relative_intensity": null, "raman_active": true, "kinetic_energy": "Rb 51%, Cl 28%, Zn 21%"}, {"frequency_cm-1": 102, "symmetry": "B1u (∥ c)", "relative_intensity": 20, "raman_active": false, "kinetic_energy": "Rb 61%, Cl 31%"}, {"frequency_cm-1": 104, "symmetry": "B3u (∥ a)", "relative_intensity": 20, "raman_active": false, "kinetic_energy": "Rb 45%, Zn 30%, Cl 25%"}, {"frequency_cm-1": 107, "symmetry": "Au", "relative_intensity": null, "raman_active": false, "kinetic_energy": "Cl 89%", "motion": "bends ZnCl₄ groups"}, {"frequency_cm-1": 107, "symmetry": "B2g", "relative_intensity": null, "raman_active": true, "kinetic_energy": "Rb 51%, Cl 44%"}, {"frequency_cm-1": 110, "symmetry": "B2u (∥ b)", "relative_intensity": 7, "raman_active": false, "kinetic_energy": "Cl 97%", "motion": "bends ZnCl₄ groups"}, {"frequency_cm-1": 114, "symmetry": "B1g", "relative_intensity": null, "raman_active": true, "kinetic_energy": "Cl 96%", "motion": "bends ZnCl₄ groups"}, {"frequency_cm-1": 119, "symmetry": "B3g", "relative_intensity": null, "raman_active": true, "kinetic_energy": "Cl 96%", "motion": "bends ZnCl₄ groups"}, {"frequency_cm-1": 123, "symmetry": "B1u (∥ c)", "relative_intensity": 27, "raman_active": false, "kinetic_energy": "Cl 58%, Zn 40%", "motion": "bends ZnCl₄ groups"}, {"frequency_cm-1": 124, "symmetry": "B3u (∥ a)", "relative_intensity": 2, "raman_active": false, "kinetic_energy": "Cl 88%", "motion": "bends ZnCl₄ groups"}, {"frequency_cm-1": 124, "symmetry": "B2u (∥ b)", "relative_intensity": 24, "raman_active": false, "kinetic_energy": "Cl 62%, Zn 36%", "motion": "bends ZnCl₄ groups"}, {"frequency_cm-1": 125, "symmetry": "B2g", "relative_intensity": null, "raman_active": true, "kinetic_energy": "Cl 83%", "motion": "bends ZnCl₄ groups"}, {"frequency_cm-1": 125, "symmetry": "Au", "relative_intensity": null, "raman_active": false, "kinetic_energy": "Cl 69%, Zn 29%", "motion": "bends ZnCl₄ groups"}, {"frequency_cm-1": 126, "symmetry": "Ag", "relative_intensity": null, "raman_active": true, "kinetic_energy": "Cl 68%, Rb 18%", "motion": "bends ZnCl₄ groups"}, {"frequency_cm-1": 128, "symmetry": "B1g", "relative_intensity": null, "raman_active": true, "kinetic_energy": "Cl 65%, Zn 31%", "motion": "bends ZnCl₄ groups"}, {"frequency_cm-1": 128, "symmetry": "B3g", "relative_intensity": null, "raman_active": true, "kinetic_energy": "Cl 69%, Zn 30%", "motion": "bends ZnCl₄ groups"}, {"frequency_cm-1": 130, "symmetry": "B1u (∥ c)", "relative_intensity": 3, "raman_active": false, "kinetic_energy": "Cl 87%", "motion": "bends ZnCl₄ groups"}, {"frequency_cm-1": 134, "symmetry": "Ag", "relative_intensity": null, "raman_active": true, "kinetic_energy": "Cl 77%", "motion": "bends ZnCl₄ groups"}, {"frequency_cm-1": 137, "symmetry": "B2g", "relative_intensity": null, "raman_active": true, "kinetic_energy": "Cl 68%, Rb 17%", "motion": "bends ZnCl₄ groups"}, {"frequency_cm-1": 139, "symmetry": "B3u (∥ a)", "relative_intensity": 23, "raman_active": false, "kinetic_energy": "Cl 76%", "motion": "bends ZnCl₄ groups"}, {"frequency_cm-1": 148, "symmetry": "B3u (∥ a)", "relative_intensity": 36, "raman_active": false, "kinetic_energy": "Cl 73%, Zn 16%", "motion": "bends ZnCl₄ groups"}, {"frequency_cm-1": 149, "symmetry": "B1u (∥ c)", "relative_intensity": 0, "raman_active": false, "kinetic_energy": "Cl 75%", "motion": "bends ZnCl₄ groups"}, {"frequency_cm-1": 151, "symmetry": "Ag", "relative_intensity": null, "raman_active": true, "kinetic_energy": "Cl 81%, Zn 18%", "motion": "bends ZnCl₄ groups"}, {"frequency_cm-1": 154, "symmetry": "B2g", "relative_intensity": null, "raman_active": true, "kinetic_energy": "Cl 84%", "motion": "bends ZnCl₄ groups"}, {"frequency_cm-1": 283, "symmetry": "Ag", "relative_intensity": null, "raman_active": true, "kinetic_energy": "Cl 75%, Zn 25%", "motion": "stretches Zn–Cl antisymmetrically"}, {"frequency_cm-1": 289, "symmetry": "B1u (∥ c)", "relative_intensity": 63, "raman_active": false, "kinetic_energy": "Cl 79%, Zn 21%", "motion": "stretches Zn–Cl antisymmetrically"}, {"frequency_cm-1": 289, "symmetry": "B2g", "relative_intensity": null, "raman_active": true, "kinetic_energy": "Cl 80%, Zn 20%", "motion": "stretches Zn–Cl"}, {"frequency_cm-1": 293, "symmetry": "B3u (∥ a)", "relative_intensity": 15, "raman_active": false, "kinetic_energy": "Cl 92%", "motion": "stretches Zn–Cl"}, {"frequency_cm-1": 297, "symmetry": "B3g", "relative_intensity": null, "raman_active": true, "kinetic_energy": "Cl 67%, Zn 33%", "motion": "stretches Zn–Cl antisymmetrically"}, {"frequency_cm-1": 297, "symmetry": "Au", "relative_intensity": null, "raman_active": false, "kinetic_energy": "Cl 67%, Zn 33%", "motion": "stretches Zn–Cl antisymmetrically"}, {"frequency_cm-1": 297, "symmetry": "B1g", "relative_intensity": null, "raman_active": true, "kinetic_energy": "Cl 67%, Zn 33%", "motion": "stretches Zn–Cl antisymmetrically"}, {"frequency_cm-1": 297, "symmetry": "B2u (∥ b)", "relative_intensity": 100, "raman_active": false, "kinetic_energy": "Cl 67%, Zn 33%", "motion": "stretches Zn–Cl antisymmetrically"}, {"frequency_cm-1": 297, "symmetry": "Ag", "relative_intensity": null, "raman_active": true, "kinetic_energy": "Cl 81%, Zn 19%", "motion": "stretches Zn–Cl"}, {"frequency_cm-1": 298, "symmetry": "B2g", "relative_intensity": null, "raman_active": true, "kinetic_energy": "Cl 79%, Zn 21%", "motion": "stretches Zn–Cl"}, {"frequency_cm-1": 302, "symmetry": "B1u (∥ c)", "relative_intensity": 24, "raman_active": false, "kinetic_energy": "Cl 82%, Zn 18%", "motion": "stretches Zn–Cl"}, {"frequency_cm-1": 307, "symmetry": "B3u (∥ a)", "relative_intensity": 79, "raman_active": false, "kinetic_energy": "Cl 65%, Zn 34%", "motion": "stretches Zn–Cl antisymmetrically"}, {"frequency_cm-1": 316, "symmetry": "B1u (∥ c)", "relative_intensity": 4, "raman_active": false, "kinetic_energy": "Cl 74%, Zn 26%", "motion": "stretches Zn–Cl antisymmetrically"}, {"frequency_cm-1": 317, "symmetry": "Ag", "relative_intensity": null, "raman_active": true, "kinetic_energy": "Cl 78%, Zn 22%", "motion": "stretches Zn–Cl"}, {"frequency_cm-1": 317, "symmetry": "B3u (∥ a)", "relative_intensity": 10, "raman_active": false, "kinetic_energy": "Cl 77%, Zn 23%", "motion": "stretches Zn–Cl antisymmetrically"}, {"frequency_cm-1": 320, "symmetry": "B2g", "relative_intensity": null, "raman_active": true, "kinetic_energy": "Cl 74%, Zn 25%", "motion": "stretches Zn–Cl"}]}, "structure": {"cell": {"a": 9.23, "b": 7.092, "c": 12.513}, "sites": [["Rb", "4c", 0.0201, 0.25, 0.1743], ["Rb", "4c", 0.3726, 0.25, 0.9128], ["Zn", "4c", 0.2737, 0.25, 0.5763], ["Cl", "4c", 0.0161, 0.25, 0.9088], ["Cl", "4c", 0.1853, 0.25, 0.4074], ["Cl", "8d", 0.1757, 0.506, 0.6541]], "relaxed_in": "r²SCAN+rVV10", "starting_structure": "a calculated one from the Materials Project"}, "ground_state": {"method": "r²SCAN+rVV10", "program": "dft", "energy_above_hull_meV_per_atom": 0, "magnetic_order": "none"}, "notes_on_the_results": {"notes": ["The Born charges, as means over directions and each element's atoms, are 1.24 for Rb, 1.79 for Zn and −1.07 for Cl. A line's dipole needn't follow from the mean Born charges, since their principal values run from −1.53 to −0.80 for Cl.", "The lowest vibration at Γ, at 9 cm⁻¹, is too near zero to tell whether the crystal would distort."]}, "run_times": {"this_property": ["r²SCAN+rVV10 finite-difference Γ-point phonons with their ground state (28 atoms, 12 k-points): 2.4 min on 16 vCPUs (AMD EPYC).", "r²SCAN DFPT permittivity and Born charges with their ground state (28 atoms, 12 k-points, further k-points of its own for the field's response): 52 s on 16 vCPUs (AMD EPYC).", "Together these used 52 vCPU-minutes."]}}